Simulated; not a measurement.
{"material": "amorphous SiO₂/largely crystalline HfO₂ with an oxide layer of 50% W and 50% Zr, at 10.9×10¹⁴ cations/cm²", "family": "thinner and thicker dipole layers between amorphous silica and largely crystalline hafnia", "design": {"dopant": "Zr", "codopant": "W", "share": 50, "cations": 12}, "added_cations_1e14_per_cm2": {"W": 5.44, "Zr": 5.44}, "method": "Learned potentials made this structure. NEP89 quenched the two films, and PET-MAD relaxed them, and then, with every mass set to 25 u, melted the middle of the stack at 5000 K, held it at 3200 K for 4.5 ps, cooled it to 1400 K in 9 ps and then to 100 K, and relaxed it. r²SCAN at 500 eV (PAW, Γ point, dipole correction) then relaxed it for up to 12 steps, towards 0.12 eV/Å. Atoms tagged 0 stayed where the potentials put them, and those tagged 2 moved as one body. The undoped stacks' and crystalline oxides' values were calculated beforehand in the DFT code, with the same PAW files. A threshold shift is the vacuum step of a blank, which is the same stack with a layer of HfO₂, less this stack's. The blank's layer has as many cations as this one. What HSE06 adds to the blank is taken from a blank with eight. No cell was tested for whether bonds still join the silica to the hafnia.", "check_against_measurements": "At this dose the method failed its check. With La, Al and Y, mean shifts from the blank were 0.37 V off, where predicting no shift gives 0.29, though the three came out in the measured order. From the stack with no layer, which wasn't the check's zero, they were 0.20 V off. The measured values were interpolated or scaled from other doses, and the other elements and quantities are unchecked at this one. No measured shift was compared for W. No measured shift was compared for Zr.", "limits": "There is no silicon channel, gate metal or fixed charge, and the layer was put at the interface by hand. The potentials have no explicit long-range electrostatics. PET-MAD's energies favour large dipoles more than r²SCAN's do, so it probably exaggerates differences between layers. The slab's free faces can set its gap. The melt's height is fixed by an assumed volume for each oxide, which the added thickness mostly repeats.", "note": "This is one small glass. Its step scatters from glass to glass by 0.6 to 1.2 V, depending on the layer, so only the mean of many is a prediction. A state's shares are as the DFT code divides it among the atoms, and another division would give other shares.", "zero_of_the_shifts": "The blank only adds HfO₂ to HfO₂, which should shift nothing, yet its vacuum step lies 0.41 ± 0.05 V from that of the stack with no layer, for an unknown cause. So the zero of these shifts is unsure by about that much, and those from the blank were mostly more negative than the measured ones. This layer's mean shift is negative from the blank and positive from the stack with no layer, so the calculation doesn't show which way it moves a threshold.", "threshold_shift_of_all_cells_V": {"mean": -0.16, "standard_error": 0.068, "cells": 128, "mean_from_the_stack_with_no_layer": 0.25}, "r2SCAN": {"vacuum_step_hafnia_less_silica_eV": -2.006, "slab_gap_eV": 2.97, "highest_filled_state_shares": {"O": 0.97, "Si": 0.03, "Hf": 0.0, "Zr": 0.0, "W": 0.0}, "lowest_empty_state_shares": {"O": 0.41, "Si": 0.0, "Hf": 0.03, "Zr": 0.03, "W": 0.53}, "threshold_shift_V": 0.66, "largest_force_left_eV_per_angstrom": 0.063, "dopants": {"W": {"effective_coordination_number": 4.73, "oxygen_bond_angstrom": 1.835, "share_of_its_oxygens_on_Si": 0.33, "share_of_its_oxygens_on_Hf": 0.26}, "Zr": {"effective_coordination_number": 5.61, "oxygen_bond_angstrom": 2.107, "share_of_its_oxygens_on_Si": 0.15, "share_of_its_oxygens_on_Hf": 0.59}}, "Si_O_Si_bridges": 40, "oxygens_on_one_Si": 17, "O_O_bonds": 0}, "HSE06_on_that_structure": {"vacuum_step_hafnia_less_silica_eV": -2.126, "slab_gap_eV": 4.074}, "structure_from_the_learned_potentials": {"cell_angstrom": [10.5, 10.5, 32.0], "elements": "O Si Si Si O O O Si O O O O O O O Si O O Si Si O O Si O O Si O O Si O Si O Si O Si O O O Si O O O O O Si Si O O O Si O O O O Si O O Si O O O O O Si O Si O Si Si Si O O O O Hf O O O Hf Hf O Hf O Hf Hf O O Hf O O O O Hf O O O O Hf Hf O O O Hf O O Hf O O O O Hf O Hf Hf O O Hf Hf Hf O O O O O O O O O Hf O O Hf Hf Hf Hf O O O O Hf O O O O O Zr O O W O O O O O O O O O W Zr Zr W Zr O O Zr O O O O O Zr O W O W O O O O O O W O O O", "tags": "000101011001010100111011011100010111100000010000100101010111101011000101121212111112222212121112122222221121222112121211212212111121221211222111111111111111111111111111111111111111111111", "positions_angstrom": [[7.743, 0.365, 5.765], [9.655, 6.299, 8.384], [7.18, 1.645, 6.64], [9.704, 8.071, 10.815], [1.966, 5.513, 5.967], [2.702, 3.834, 9.928], [10.245, 7.582, 7.599], [4.339, 6.796, 11.553], [2.789, 0.165, 13.897], [6.762, 8.245, 5.57], [7.498, 1.3, 8.218], [0.52, 1.431, 13.308], [8.402, 5.485, 7.733], [3.02, 2.92, 15.974], [0.429, 5.288, 8.305], [2.058, 0.982, 12.75], [3.124, 0.401, 6.991], [3.268, 7.054, 7.729], [7.536, 7.513, 21.817], [1.947, 3.48, 11.294], [7.154, 10.143, 10.305], [9.973, 4.476, 6.014], [7.091, 0.194, 14.342], [4.082, 8.299, 14.781], [5.882, 6.712, 7.558], [8.05, 10.315, 11.611], [10.379, 9.336, 10.028], [9.203, 0.943, 11.414], [1.796, 0.036, 7.861], [5.55, 1.588, 6.441], [4.544, 6.226, 8.316], [0.135, 5.487, 17.615], [3.195, 3.532, 8.408], [9.138, 6.947, 9.785], [9.302, 4.382, 14.049], [9.144, 3.145, 12.974], [7.792, 4.624, 14.597], [1.057, 1.199, 8.756], [6.973, 10.341, 8.767], [4.412, 6.795, 5.431], [4.245, 4.676, 7.934], [9.366, 8.758, 5.579], [4.045, 2.17, 8.516], [5.182, 3.551, 14.252], [7.913, 9.271, 6.16], [8.308, 4.665, 6.336], [7.144, 5.593, 5.532], [2.264, 9.379, 8.907], [2.741, 2.362, 12.222], [2.872, 6.86, 6.152], [5.365, 10.351, 8.409], [4.607, 6.572, 9.948], [7.734, 9.245, 7.808], [7.087, 4.556, 12.091], [6.051, 6.814, 5.946], [0.475, 2.799, 11.029], [7.751, 3.126, 6.31], [1.204, 10.248, 9.962], [0.274, 7.27, 11.674], [1.056, 7.743, 16.411], [5.464, 9.958, 20.582], [1.903, 3.441, 7.396], [8.658, 8.816, 11.831], [0.908, 4.65, 6.873], [5.182, 8.019, 12.301], [5.448, 8.085, 13.94], [0.64, 10.018, 6.89], [0.274, 8.526, 6.399], [4.538, 0.976, 7.559], [10.023, 2.119, 12.126], [1.712, 7.989, 5.761], [7.072, 0.393, 12.74], [5.83, 8.903, 17.786], [2.244, 5.809, 24.748], [7.211, 4.137, 20.897], [10.218, 2.314, 24.541], [6.658, 7.578, 20.198], [2.245, 9.309, 24.75], [9.948, 2.234, 22.444], [2.087, 4.103, 21.379], [0.665, 2.602, 20.782], [9.809, 5.671, 22.473], [8.849, 7.486, 22.93], [3.711, 9.308, 26.148], [6.375, 0.565, 25.046], [7.49, 2.316, 24.749], [4.963, 5.814, 24.564], [6.375, 7.563, 25.046], [3.234, 2.472, 21.093], [5.006, 0.562, 26.521], [5.887, 6.168, 18.045], [7.821, 4.065, 26.565], [1.978, 7.76, 21.153], [6.194, 7.474, 22.776], [8.736, 3.834, 22.308], [7.488, 9.315, 24.751], [1.054, 7.425, 19.225], [3.711, 2.308, 26.148], [8.968, 2.313, 26.129], [10.26, 7.564, 26.496], [7.82, 0.566, 26.564], [10.216, 5.812, 24.541], [3.71, 5.808, 26.146], [4.962, 9.314, 24.565], [9.054, 1.374, 17.381], [7.213, 0.439, 21.067], [2.563, 7.558, 26.564], [6.061, 0.539, 22.884], [2.563, 4.058, 26.564], [5.006, 7.56, 26.521], [1.131, 0.558, 25.029], [3.186, 5.547, 17.143], [0.044, 4.003, 19.106], [1.131, 4.058, 25.026], [2.991, 9.473, 20.819], [2.562, 0.558, 26.569], [4.769, 2.389, 22.453], [8.968, 5.812, 26.128], [2.043, 0.804, 20.968], [0.753, 4.053, 22.962], [10.261, 4.06, 26.497], [8.601, 3.982, 19.439], [10.258, 0.563, 26.496], [5.006, 4.062, 26.522], [8.968, 1.366, 20.248], [4.964, 2.315, 24.565], [0.445, 9.27, 20.983], [3.236, 0.867, 19.204], [4.568, 9.525, 22.394], [0.862, 7.38, 22.8], [2.246, 2.307, 24.75], [9.781, 9.358, 22.533], [1.13, 7.559, 25.026], [8.967, 9.313, 26.129], [2.402, 9.179, 15.245], [7.49, 5.814, 24.749], [3.628, 7.716, 22.539], [8.546, 7.19, 17.86], [7.821, 7.563, 26.563], [6.375, 4.064, 25.047], [10.216, 9.313, 24.541], [0.76, 0.652, 19.061], [0.832, 0.658, 22.79], [6.105, 4.128, 22.864], [3.699, 7.593, 19.272], [4.107, 9.527, 18.866], [4.732, 5.464, 12.401], [3.497, 0.652, 22.634], [9.429, 0.332, 18.762], [10.03, 5.708, 13.525], [7.975, 9.076, 21.533], [8.712, 0.656, 22.623], [1.895, 5.592, 14.593], [7.872, 9.924, 19.155], [6.274, 2.298, 20.944], [1.772, 0.088, 11.411], [6.182, 1.311, 15.085], [0.303, 5.32, 20.742], [6.189, 4.911, 13.495], [10.061, 1.623, 15.535], [4.634, 5.818, 22.419], [0.046, 7.429, 17.795], [2.303, 1.265, 17.458], [6.509, 9.192, 14.508], [8.617, 0.468, 14.833], [1.75, 4.58, 16.303], [1.072, 0.452, 15.947], [4.367, 1.076, 16.914], [6.153, 6.641, 14.261], [2.826, 9.629, 17.25], [1.318, 8.063, 13.945], [3.87, 5.637, 19.01], [2.244, 4.29, 19.27], [6.844, 7.579, 18.44], [10.248, 3.658, 15.203], [1.294, 6.465, 13.028], [1.657, 4.798, 12.137], [5.68, 3.473, 17.018], [5.381, 5.106, 20.532], [10.003, 9.207, 17.94], [2.804, 7.053, 12.016], [0.83, 2.851, 17.444], [4.919, 2.471, 15.875], [8.049, 6.02, 21.313], [3.565, 4.148, 22.846], [2.974, 5.906, 21.047]]}, "structure_after_r2SCAN": {"cell_angstrom": [10.5, 10.5, 32.0], "elements": "O Si Si Si O O O Si O O O O O O O Si O O Si Si O O Si O O Si O O Si O Si O Si O Si O O O Si O O O O O Si Si O O O Si O O O O Si O O Si O O O O O Si O Si O Si Si Si O O O O Hf O O O Hf Hf O Hf O Hf Hf O O Hf O O O O Hf O O O O Hf Hf O O O Hf O O Hf O O O O Hf O Hf Hf O O Hf Hf Hf O O O O O O O O O Hf O O Hf Hf Hf Hf O O O O Hf O O O O O Zr O O W O O O O O O O O O W Zr Zr W Zr O O Zr O O O O O Zr O W O W O O O O O O W O O O", "tags": "000101011001010100111011011100010111100000010000100101010111101011000101121212111112222212121112122222221121222112121211212212111121221211222111111111111111111111111111111111111111111111", "positions_angstrom": [[7.743, 0.365, 5.765], [9.655, 6.299, 8.384], [7.18, 1.645, 6.64], [9.755, 8.032, 10.818], [1.966, 5.513, 5.967], [2.747, 3.848, 9.923], [10.245, 7.582, 7.599], [4.474, 6.759, 11.55], [2.994, 0.061, 13.778], [6.762, 8.245, 5.57], [7.498, 1.3, 8.218], [0.686, 1.365, 13.284], [8.402, 5.485, 7.733], [3.225, 2.701, 15.833], [0.429, 5.288, 8.305], [2.218, 0.912, 12.691], [3.124, 0.401, 6.991], [3.268, 7.054, 7.729], [7.937, 7.166, 21.583], [2.029, 3.417, 11.274], [7.205, 10.148, 10.302], [9.973, 4.476, 6.014], [7.321, 0.152, 14.332], [4.286, 8.15, 14.692], [5.882, 6.712, 7.558], [8.126, 10.278, 11.594], [10.402, 9.307, 10.032], [9.32, 0.866, 11.417], [1.796, 0.036, 7.861], [5.55, 1.588, 6.441], [4.544, 6.226, 8.316], [0.461, 5.198, 17.515], [3.195, 3.532, 8.408], [9.154, 6.922, 9.798], [9.458, 4.304, 14.04], [9.286, 3.083, 12.951], [7.957, 4.547, 14.604], [1.057, 1.199, 8.756], [6.973, 10.341, 8.767], [4.412, 6.795, 5.431], [4.245, 4.676, 7.934], [9.366, 8.758, 5.579], [4.045, 2.17, 8.516], [5.363, 3.533, 14.347], [7.913, 9.271, 6.16], [8.308, 4.665, 6.336], [7.144, 5.593, 5.532], [2.264, 9.379, 8.907], [2.866, 2.318, 12.181], [2.872, 6.86, 6.152], [5.365, 10.351, 8.409], [4.665, 6.544, 9.942], [7.734, 9.245, 7.808], [7.218, 4.392, 12.093], [6.051, 6.814, 5.946], [0.582, 2.706, 11.008], [7.751, 3.126, 6.31], [1.212, 10.236, 9.947], [0.356, 7.224, 11.64], [1.368, 7.462, 16.311], [5.848, 9.566, 20.39], [1.903, 3.441, 7.396], [8.7, 8.768, 11.832], [0.908, 4.65, 6.873], [5.352, 7.984, 12.249], [5.673, 8.029, 13.876], [0.64, 10.018, 6.89], [0.274, 8.526, 6.399], [4.538, 0.976, 7.559], [10.146, 2.037, 12.118], [1.712, 7.989, 5.761], [7.189, 0.392, 12.741], [6.134, 8.559, 17.565], [2.625, 5.444, 24.531], [7.566, 3.772, 20.703], [10.598, 1.949, 24.324], [7.062, 7.213, 19.942], [2.626, 8.945, 24.534], [10.299, 1.86, 22.226], [2.465, 3.712, 21.161], [1.02, 2.251, 20.587], [10.187, 5.308, 22.259], [9.22, 7.134, 22.729], [4.091, 8.943, 25.931], [6.756, 0.2, 24.829], [7.871, 1.952, 24.532], [5.343, 5.45, 24.347], [6.756, 7.198, 24.83], [3.588, 2.07, 20.928], [5.386, 0.197, 26.304], [6.209, 5.795, 17.778], [8.202, 3.7, 26.348], [2.388, 7.367, 20.937], [6.579, 7.158, 22.525], [9.107, 3.473, 22.111], [7.868, 8.95, 24.534], [1.312, 7.139, 19.103], [4.091, 1.943, 25.931], [9.348, 1.949, 25.912], [10.64, 7.199, 26.279], [8.2, 0.202, 26.347], [10.597, 5.448, 24.324], [4.09, 5.444, 25.929], [5.343, 8.949, 24.348], [9.297, 1.156, 17.254], [7.571, 0.076, 20.881], [2.943, 7.193, 26.348], [6.434, 0.149, 22.682], [2.943, 3.694, 26.347], [5.387, 7.195, 26.305], [1.512, 0.194, 24.812], [3.467, 5.306, 16.937], [0.358, 3.639, 18.927], [1.511, 3.694, 24.81], [3.408, 9.078, 20.603], [2.943, 0.193, 26.352], [5.12, 2.0, 22.248], [9.348, 5.448, 25.912], [2.39, 0.366, 20.785], [1.131, 3.697, 22.748], [10.642, 3.695, 26.28], [8.93, 3.62, 19.237], [10.639, 0.198, 26.28], [5.387, 3.697, 26.306], [9.345, 1.033, 20.134], [5.344, 1.95, 24.348], [0.941, 9.021, 20.833], [3.587, 0.512, 19.03], [4.961, 9.123, 22.179], [1.23, 7.014, 22.561], [2.626, 1.942, 24.534], [10.182, 8.994, 22.323], [1.511, 7.195, 24.81], [9.347, 8.948, 25.912], [2.609, 9.044, 15.118], [7.87, 5.449, 24.533], [4.0, 7.318, 22.333], [8.844, 6.879, 17.579], [8.201, 7.198, 26.346], [6.756, 3.699, 24.83], [10.596, 8.948, 24.324], [1.065, 0.382, 18.864], [1.205, 0.33, 22.614], [6.476, 3.773, 22.655], [4.038, 7.196, 19.036], [4.414, 9.153, 18.651], [4.918, 5.447, 12.416], [3.868, 0.239, 22.433], [9.716, 0.06, 18.575], [10.145, 5.661, 13.534], [8.446, 8.696, 21.221], [9.08, 0.258, 22.46], [2.067, 5.501, 14.488], [8.118, 9.743, 18.926], [6.636, 1.929, 20.764], [1.851, 0.042, 11.369], [6.538, 1.328, 15.137], [0.684, 4.954, 20.531], [6.368, 4.847, 13.49], [10.348, 1.493, 15.448], [5.014, 5.431, 22.193], [0.332, 7.138, 17.653], [2.562, 0.997, 17.349], [6.668, 9.175, 14.488], [8.881, 0.339, 14.74], [1.987, 4.386, 16.123], [1.32, 0.238, 15.827], [4.531, 0.767, 16.597], [6.451, 6.618, 14.168], [3.049, 9.341, 17.142], [1.417, 7.999, 13.894], [4.232, 5.215, 18.75], [2.635, 3.842, 19.031], [7.141, 7.21, 18.182], [10.447, 3.559, 15.136], [1.397, 6.401, 12.971], [1.702, 4.74, 12.086], [5.623, 3.207, 17.249], [5.778, 4.754, 20.325], [10.283, 8.926, 17.809], [2.934, 6.982, 12.005], [1.048, 2.568, 17.219], [5.11, 2.331, 15.863], [8.429, 5.658, 21.104], [3.942, 3.777, 22.633], [3.359, 5.507, 20.804]]}, "run_times": ["melt and quench of 2 cells with the learned potential PET-MAD, 64 runs (186 atoms): 4,592 to 6,851 s each on 4 vCPUs (AMD EPYC).", "r²SCAN relaxation, 128 runs (186 atoms): 148 to 1,033 s each on 16 vCPUs (AMD EPYC, Intel Xeon).", "HSE06 single point, 4 runs (186 atoms): 611 to 1,264 s each on 16 vCPUs (AMD EPYC, Intel Xeon)."]}